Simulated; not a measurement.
{"formula": "Mg3WN4", "space_group": "Pmn2_1", "property": "point defect", "of": {"defect": "Mg vacancy", "site": ["Mg", "2a", 0, 0.1622, 0]}, "method": {"name": "HSE06 supercell at one k-point, with the atoms held where r²SCAN left them after a search in PBEsol, and corrected for its size", "program": "VASP 6.6.1, with our DFT code for the band gap and the permittivities, and pydefect 0.10.1 for the correction", "known_error": "This sort of defect wasn't checked systematically, but donors' levels deeper than 0.1 eV were 0.3 eV from measured ones on average, and anion vacancies' 0.5 eV; it binds localised holes less deeply than our study in r²SCAN, by up to 2 eV in the widest gaps."}, "notes": ["The remaining notes are on the crystal's structure and ground state.", "The gap in r²SCAN is typically 20 to 30% too narrow, by our tests."], "caution": "Some of these results are doubtful; see the notes after them.", "values": {"host_band_gap_eV": 4.83, "stable_charges": null, "transition_levels": [{"charges": "+4/+3", "above_valence_band_eV": null, "below_conduction_band_eV": null}, {"charges": "+3/-1", "above_valence_band_eV": null, "below_conduction_band_eV": null}, {"charges": "-1/-2", "above_valence_band_eV": 1.41, "below_conduction_band_eV": 3.41}]}, "structure": {"cell": {"a": 6.734, "b": 5.821, "c": 5.243}, "sites": [["Mg", "2a", 0, 0.1622, 0], ["Mg", "4b", 0.2477, 0.3312, 0.4994], ["W", "2a", 0, 0.8295, 0.4911], ["N", "2a", 0, 0.1361, 0.5978], ["N", "2a", 0, 0.8271, 0.1378], ["N", "4b", 0.2308, 0.6772, 0.5986]], "relaxed_in": "r²SCAN", "starting_structure": "a calculated one from the Open Quantum Materials Database"}, "ground_state": {"method": "r²SCAN", "program": "our DFT code", "energy_above_hull_meV_per_atom": 0, "magnetic_order": "none"}, "notes_on_the_results": {"notes": ["Charges from +4 to −2 were calculated, in a supercell of 64 atoms whose images lie 10.3 Å apart. There, at one mean-value k-point, away from Γ, VASP relaxed 46 defect structures with PBEsol, and then, with r²SCAN, the best at each charge that the defect held. A relaxation stops, often at its first step in the second functional, once it is predicted to gain under 4 meV more in the first or 8 meV in the second, and that gain is counted. One that runs out of steps may have up to 50 meV left. The size correction (after Kumagai and Oba) uses a static permittivity of 8.0 to 9.9 by axis. Of two sites it is on the one that is lowest at a charge of −2, by 0.20 eV in PBEsol. Its other charges were started only there, and on another site its levels may differ.", "VASP then ran HSE06 on three of the defect's structures and on the perfect cell, with the atoms held. Those are the states that were stable in r²SCAN or might become so. The valence-band top is the perfect cell's highest level, moved by r²SCAN's step from its k-point to the true top, and the gap of 4.8 eV is HSE06's by our DFT code. These values leave out spin–orbit coupling, which narrows the ground state's gap by 0.06 eV.", "A hybrid can put a charge's structures and spins in another order than r²SCAN does, and tends to favour bonds between anions. So any other one that r²SCAN had relaxed was to be repeated too, if by r²SCAN's differences of energy it would come within 0.2 eV of being stable in HSE06, within 0.5 eV at a charge that HSE06 hadn't yet run, or within 0.8 eV where it has more such bonds than r²SCAN's choice. That added four runs, at a charge of +4, +2 and 0. By those, the charge of +4 comes out stable too. Six further states at a charge of +2 and +1 were left out, since r²SCAN holds their carriers only loosely. One of them is probably stable all the same.", "As the Fermi level rises through the gap, the defect's charge seems to go from +4 to +3, then −1, then −2. (+4/+3) isn't settled, and came out 0.11 eV above the valence-band top and 4.71 eV below the conduction-band bottom. (+3/−1) isn't settled: at a charge of +2, a further electron may well be held like the one before it, but this method can't show by how much. The charge of +3 may not be stable at all, since the state at a charge of 0 may lie lower. The charge of −1 may not be stable at all, since the state at a charge of +1 may lie lower. (−1/−2) lies 1.41 eV above the valence-band top and 3.41 eV below the conduction-band bottom.", "Counting from the valence-band top, the study from r²SCAN's energies, in the same gap, has (+3/−1) unsettled at 0.47 eV; (−1/−2) at 1.62 eV. That study's energy at a charge of −1 isn't plain r²SCAN's, whose self-interaction tends to spread a carrier. The trapped hole's energy is taken from its orbital, as calculated in the same structure without that carrier. Not all of that study's levels are settled.", "At a charge of −2, its 4 nearest N (at first 2.08 to 2.11 Å away) move about 0.2 Å outwards. At a charge of −1, with one unpaired electron and 64% of the atoms' spin on two N, its 4 nearest N (at first 2.08 to 2.11 Å away) move about 0.2 Å outwards. At a charge of +3, with one unpaired electron and 51% of the atoms' spin on one N, one N atom nearby moves 2.7 Å, into the empty site, and then has 3 N at 1.41 to 1.44 Å. At a charge of +4, one N atom nearby moves 2.9 Å, into the empty site, and then has 3 N at 1.36 to 1.40 Å.", "At a charge of +4, HSE06 leaves a force of 1.5 eV/Å, net of any in the perfect cell, on an atom, so that state might gain up to some tenths of an eV by relaxing. With self-interaction taken out, the study in r²SCAN traps a hole 1.62 eV from the valence-band top, at a charge of −1. Methods can differ by half an eV or more on such a carrier, even on one structure.", "At a charge of 0 or above, the vacancy's holes can bond the anions around it in many ways. So further starting structures brought those anions together, or moved one towards the empty site. The most promising new structures, if any, were also relaxed in r²SCAN, and count where it finds them clearly lower. A still lower one isn't ruled out. That near the valence-band top, and at so high a charge, (+4/+3) may not lie in the gap at all, given the error of the correction for the cell's size.", "These further numbers aren't settled. By HSE06's own states, at +4, +3, −1 and −2, (+3/−1) lies 0.63 eV above the valence-band top.", "At a charge of +3 and +4 it has in effect become N on Mg's site beside a vacancy of N. No barrier to that change was calculated, so a plain vacancy may persist, with other levels. Only the nearest neighbours are listed, so longer bonds may be left out.", "The study in r²SCAN has these doubts, which the hybrid hasn't tested. With the Fermi level at the valence-band top, W on Mg's site and a distant vacancy of W together may cost less, so there this vacancy may turn into such a pair.", "HSE06 often makes so wide a gap too narrow, by a few tenths of an eV or, in the widest, by over 2 eV, so levels may lie further from one edge or both than is given, and one just inside the true gap may be missed."]}, "run_times": {"this_property": ["Our DFT code, r²SCAN single point (16 atoms, 48 k-points): 9 s on 4 vCPUs (Intel Xeon 6975P-C).", "Our DFT code, HSE06 single point with band energies (16 atoms, 36 k-points, bands at 8 k-points): 68 s on 16 vCPUs (AMD EPYC).", "Our DFT code, r²SCAN single point with band energies (16 atoms, 108 k-points, bands at 4 k-points): 16 s on 4 vCPUs (Intel Xeon 6975P-C).", "Our DFT code, r²SCAN DFPT Γ-point phonons, permittivity and Born charges with their ground state (16 atoms, 48 k-points, further k-points of its own for the field's response): 95 s on 4 vCPUs (Intel Xeon Platinum 8488C).", "pydefect, finite-size charge corrections, 62 runs: 1 to 4 s each on 4 vCPUs, summing to 2.6 min.", "Its runs, timed or not, include those on the perfect crystal, and the semilocal search for the defect's structures."]}}